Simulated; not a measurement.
{"formula": "Mg2SiO4", "space_group": "Pnma", "property": "spin–orbit splittings at the band edges", "method": {"name": "r²SCAN with spin–orbit coupling", "program": "our DFT code", "known_error": "In our tests on 11 semiconductors with no atom heavier than tellurium, r²SCAN's split-off energies were typically 5% under the measured ones (in Carrier and Wei, arXiv:cond-mat/0403409), while its gaps are usually too narrow, and its spin splittings have had only one test against measurement (Sakano et al., arXiv:1205.3005)."}, "notes": ["The bands, and so the gap, were made self-consistent with spin–orbit coupling, with no atom moved.", "The crystal has an inversion, which with time reversal keeps every level twofold, so no band's spins are split.", "The remaining notes are on the crystal's structure and ground state.", "The gap in r²SCAN is typically 20 to 30% too narrow, by our tests."], "caution": "The crystal's structure or ground state is in some doubt; see the notes after the results.", "values": {"r²SCAN_gap_without_the_coupling_eV": 5.66, "r²SCAN_gap_with_the_coupling_eV": 5.66, "valence_top_at": "Γ", "conduction_bottom_at": "Γ", "valence_spin_splitting_meV": 0, "valence_spin_splitting_coefficient_α_eV_Å": 0, "conduction_spin_splitting_meV": 0, "conduction_spin_splitting_coefficient_α_eV_Å": 0}, "measured": ["Measured: band gap 8.4 eV (forsterite, single crystal).", "Measured: band gap 8.8 eV (forsterite).", "Measured: optical gap 7.5 eV (forsterite, single crystal, onset of absorption, possibly excitonic, band gap may be higher, optical transmission)."], "structure": {"cell": {"a": 10.183, "b": 5.974, "c": 4.752}, "sites": [["Mg", "4a", 0, 0, 0], ["Mg", "4c", 0.2233, 0.25, 0.4911], ["Si", "4c", 0.4062, 0.25, 0.9259], ["O", "4c", 0.0535, 0.25, 0.722], ["O", "4c", 0.4084, 0.25, 0.266], ["O", "8d", 0.163, 0.5326, 0.2765]], "relaxed_in": "r²SCAN", "starting_structure": "a measured one from the Crystallography Open Database"}, "ground_state": {"method": "r²SCAN", "program": "our DFT code", "energy_above_hull_meV_per_atom": 0, "magnetic_order": "none"}, "notes_on_the_results": {"notes": ["Without the coupling, neither edge is a threefold level that lies clear of the other bands, so no split-off energy is given.", "The remaining notes are on the crystal's structure and ground state.", "Only estimates put some other structures of this formula higher, so one may still be lower. They rest partly on a stored DFT result in ABINIT's r²SCAN, shifted by a fit to the scale of our DFT code's r²SCAN, and partly on structures that a learned potential relaxed, and DFT didn't."]}, "run_times": {"this_property": ["Our DFT code, r²SCAN+SOC single point with band energies (28 atoms, 36 k-points, with a search for the band edges): 6.3 min on 16 vCPUs (Intel Xeon)."]}}